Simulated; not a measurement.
{"material": "amorphous Al₅₇Ca₄₃ oxynitride with 13% N", "family": "silicate glasses and oxynitrides", "design": {"base": "Al", "second": "Ca", "second_percent": 43, "third": null, "third_percent": 0, "fourth": null, "fourth_percent": 0, "nitrogen": 13}, "nominal_atomic_percent": {"Al": 25.83, "Ca": 19.49, "N": 7.11, "O": 47.57}, "method": "One cell of this glass, which learned potentials quenched from the melt and DFT then relaxed. One cell's values scatter about the glass's. Springs kept the hot anions from pairing. So fast a quench leaves more disorder than a real glass has, and the composition may really crystallise or unmix. VASP then calculated the cells in r²SCAN+rVV10 at one k-point, without spin. A cell counts as relaxed if no force is over 0.15 eV/Å. A learned potential proposes how the ions follow a strain or a field, and directions in which it slides are pinned. That can leave one cell's modulus a fifth too high. The moduli are Voigt's averages, an upper bound. Neighbours are counted within 1.32 times the cation's usual distance to its three nearest anions, and their means are over the cations. The mean bond length averages each kind of bond's median. The formation energy is from the elements' crystals and molecules, whose runs had their own cutoff and k-meshes, with no correction. The electrons' responses are plain r²SCAN's. The spectrum is of independent electrons on a finer mesh, with the empty bands raised by HSE06's shift. Tauc's line is fitted where α is 30,000 to 200,000 per cm, and no gap is given where it ends well below the cells' lowest transitions. The index is at 633 nm, from ε∞ in a finite field, with that spectrum's dispersion.", "check_against_measurements": {"summary": "Against measurements on dense films and bulk glasses of oxides and oxynitrides, this method's mean error, and its root-mean-square error in a change, were: density 1% low and 5% (45 cases); Young's modulus 18% low and 21% (29 cases); index 1% high and 3% (34 cases); dielectric constant κ 3% low and 37% (76 cases); Tauc gap 13% low and 23% (31 cases, and 1 with no value). Over amorphous materials of all sorts, they were 1% high and 2% for 50 bond lengths, and 1% high and 13% for 53 coordination numbers. No formation energy or thermal conductivity was compared.", "properties": {"density": {"bar": "met", "least_change_taken_as_resolved": "12%"}, "Young's modulus": {"bar": "missed, with an error in a change of 21% (23% among films), against a bar of 11% and 64% for predicting no change", "least_change_taken_as_resolved": "26%"}, "refractive index": {"bar": "missed, with an error in a change of 4.1% among films, against a bar of 3.5% and 19% for predicting no change", "least_change_taken_as_resolved": "7%"}, "dielectric constant κ": {"bar": "missed, with an error in a change of 37% (45% among films), against a bar of 15% and 90% for predicting no change", "least_change_taken_as_resolved": "45%"}, "Tauc gap": {"bar": "missed, with an error in a change of 23%, against a bar of 9% and 39% for predicting no change", "least_change_taken_as_resolved": "26%"}, "mean bond length": {"bar": "missed, with an error in a change of 2.7% among films, against a bar of 2% and 22% for predicting no change", "least_change_taken_as_resolved": "4%"}, "mean coordination number": {"bar": "missed, with an error in a change of 13% (15% among films), against a bar of 10% and 69% for predicting no change", "least_change_taken_as_resolved": "17%"}}}, "atoms_in_the_cell": {"Al": 25, "Ca": 19, "N": 7, "O": 46}, "density_g_per_cm3": 2.947, "youngs_modulus_gpa": 95.837, "mean_coordination": 4.795, "mean_bond_length_angstrom": 2.092, "formation_energy_ev_per_atom": -2.996, "bulk_modulus_gpa": 84.458, "shear_modulus_gpa": 36.555, "failures": [], "structure_from_the_learned_potential": {"cubic_cell_side_angstrom": 10.872, "positions_angstrom": {"Al": [[9.624, 8.173, 9.593], [3.243, 4.651, 3.081], [7.204, 10.738, 4.621], [8.084, 4.841, 1.835], [6.718, 7.827, 9.526], [10.649, 6.129, 0.608], [5.863, 4.95, 10.014], [10.542, 8.869, 1.574], [9.187, 1.675, 9.342], [1.85, 1.305, 5.731], [0.716, 0.616, 2.718], [10.404, 6.679, 6.782], [7.444, 5.919, 7.147], [5.853, 1.852, 9.966], [5.203, 4.113, 7.36], [9.635, 0.649, 6.109], [4.827, 1.324, 5.589], [4.275, 6.836, 8.67], [2.466, 4.582, 6.451], [7.958, 7.582, 1.279], [5.922, 7.944, 5.321], [8.947, 2.157, 3.591], [3.648, 6.852, 5.569], [1.482, 0.933, 10.456], [1.23, 6.653, 8.706]], "Ca": [[6.188, 2.278, 2.324], [0.289, 3.095, 0.762], [0.604, 9.23, 5.092], [8.76, 0.26, 1.01], [2.489, 7.618, 0.49], [1.198, 6.483, 3.689], [6.426, 4.952, 4.311], [5.017, 10.048, 0.105], [5.15, 6.984, 1.986], [3.356, 1.796, 2.278], [7.09, 10.709, 8.098], [3.36, 1.953, 8.385], [0.195, 10.232, 8.504], [8.562, 7.998, 4.142], [3.692, 9.7, 7.884], [3.912, 9.637, 3.806], [2.927, 4.453, 0.044], [10.358, 3.592, 6.962], [8.731, 4.937, 9.656]], "N": [[3.912, 5.596, 7.186], [1.036, 5.777, 10.287], [10.718, 7.837, 8.164], [6.756, 6.125, 8.84], [7.583, 6.409, 2.597], [5.225, 3.457, 9.148], [7.614, 1.302, 10.173]], "O": [[2.176, 10.823, 9.209], [4.471, 2.872, 6.348], [7.999, 3.557, 3.069], [1.719, 2.931, 6.502], [1.692, 0.66, 1.284], [4.802, 0.972, 3.856], [4.454, 6.045, 10.339], [8.092, 8.857, 9.081], [6.385, 0.583, 6.015], [4.815, 3.924, 2.999], [2.045, 2.559, 10.177], [5.011, 1.467, 0.655], [1.802, 1.008, 4.013], [9.215, 0.749, 7.803], [9.162, 5.532, 7.246], [4.564, 8.295, 6.324], [3.049, 6.104, 2.11], [7.74, 0.877, 3.257], [3.931, 8.942, 1.679], [9.524, 2.172, 5.247], [7.343, 7.184, 5.933], [9.128, 6.958, 10.826], [8.823, 8.965, 1.93], [9.804, 3.24, 9.014], [3.343, 0.502, 6.268], [2.403, 7.962, 4.863], [5.099, 0.517, 8.951], [10.609, 9.189, 10.709], [2.083, 3.643, 2.193], [1.026, 5.587, 7.119], [10.543, 0.991, 10.316], [7.012, 4.526, 0.434], [2.685, 7.638, 8.827], [6.67, 4.508, 6.483], [6.403, 9.214, 4.217], [10.429, 7.224, 5.13], [2.701, 5.152, 4.767], [0.506, 0.266, 6.332], [6.562, 8.128, 0.403], [0.345, 7.285, 1.801], [10.196, 1.672, 2.427], [5.166, 8.44, 9.013], [8.836, 10.207, 5.274], [0.285, 9.807, 2.909], [9.733, 4.74, 1.178], [5.0, 6.753, 4.36]]}}, "structure_relaxed_by_dft": {"cubic_cell_side_angstrom": 10.855, "positions_angstrom": {"Al": [[9.656, 8.168, 9.583], [3.235, 4.659, 3.05], [7.135, 10.702, 4.628], [8.081, 4.83, 1.81], [6.732, 7.879, 9.558], [10.679, 6.097, 0.568], [5.814, 5.016, 9.976], [10.601, 8.837, 1.589], [9.117, 1.676, 9.334], [1.813, 1.294, 5.721], [0.713, 0.566, 2.734], [10.378, 6.666, 6.769], [7.424, 5.918, 7.132], [5.801, 1.891, 9.949], [5.15, 4.084, 7.336], [9.57, 0.642, 6.096], [4.782, 1.288, 5.574], [4.379, 6.932, 8.47], [2.404, 4.546, 6.424], [8.013, 7.562, 1.3], [5.911, 7.884, 5.399], [8.903, 2.109, 3.563], [3.658, 6.726, 5.619], [1.451, 0.922, 10.434], [1.283, 6.667, 8.636]], "Ca": [[6.153, 2.262, 2.318], [0.282, 3.055, 0.786], [0.683, 9.184, 5.191], [8.745, 0.199, 0.979], [2.609, 7.567, 0.376], [1.288, 6.596, 3.659], [6.441, 4.923, 4.294], [5.052, 10.081, 0.114], [5.186, 7.0, 2.011], [3.325, 1.814, 2.264], [7.032, 10.693, 8.119], [3.316, 1.956, 8.369], [0.145, 10.253, 8.484], [8.578, 8.009, 4.161], [3.674, 9.706, 7.898], [3.887, 9.646, 3.733], [2.939, 4.445, 10.829], [10.293, 3.57, 6.955], [8.691, 4.95, 9.636]], "N": [[3.845, 5.488, 7.175], [1.087, 5.799, 10.22], [10.728, 7.844, 8.129], [6.68, 6.202, 8.789], [7.615, 6.392, 2.618], [5.195, 3.494, 9.139], [7.548, 1.287, 10.177]], "O": [[2.139, 10.822, 9.161], [4.45, 2.819, 6.34], [7.989, 3.52, 3.016], [1.674, 2.904, 6.493], [1.659, 0.656, 1.281], [4.786, 0.96, 3.834], [4.428, 6.122, 10.268], [8.124, 8.876, 9.094], [6.325, 0.544, 6.03], [4.806, 3.92, 2.999], [2.019, 2.55, 10.161], [4.949, 1.514, 0.648], [1.793, 1.036, 4.001], [9.152, 0.761, 7.785], [9.135, 5.52, 7.252], [4.675, 7.954, 6.642], [3.094, 6.134, 2.115], [7.682, 0.836, 3.253], [3.955, 8.944, 1.654], [9.465, 2.159, 5.222], [7.392, 7.172, 5.913], [9.148, 6.953, 10.801], [8.882, 8.936, 1.968], [9.722, 3.242, 8.997], [3.298, 0.448, 6.231], [2.53, 7.988, 4.96], [5.046, 0.571, 8.928], [10.622, 9.193, 10.712], [2.081, 3.669, 2.139], [1.001, 5.572, 7.081], [10.496, 0.995, 10.281], [6.98, 4.606, 0.408], [2.737, 7.663, 8.711], [6.63, 4.515, 6.482], [6.278, 9.187, 4.289], [10.452, 7.223, 5.115], [2.672, 5.146, 4.741], [0.461, 0.273, 6.312], [6.617, 8.149, 0.455], [0.38, 7.237, 1.769], [10.157, 1.588, 2.426], [5.203, 8.575, 9.098], [8.764, 10.179, 5.275], [0.393, 9.714, 2.964], [9.719, 4.721, 1.111], [5.004, 6.724, 4.407]]}}, "run_times": ["melt and quench on the learned potential PET-MAD-S 1.6 (with VASP's single points, to correct its pressure), 6 runs (97 to 104 atoms): 6,125 to 9,465 s each on 4 vCPUs (AMD EPYC).", "r²SCAN+rVV10 relaxation in VASP, 6 runs (97 to 104 atoms): 218 to 1,112 s each on 16 vCPUs (AMD EPYC, Intel Xeon).", "r²SCAN response to a field in VASP, 4 runs (97 to 104 atoms): 605 to 4,109 s each on 16 vCPUs (AMD EPYC, Intel Xeon).", "r²SCAN+rVV10 force constants in VASP, 4 runs (97 to 104 atoms): 380 to 732 s each on 16 vCPUs (AMD EPYC, Intel Xeon).", "r²SCAN+rVV10 elastic constants in VASP, 6 runs (97 to 104 atoms): 780 to 1,647 s each on 16 vCPUs (AMD EPYC, Intel Xeon).", "HSE06 levels in VASP, 4 runs (97 to 104 atoms): 136 to 318 s each on 16 vCPUs (AMD EPYC, Intel Xeon).", "r²SCAN optical spectrum in VASP, 4 runs (97 to 104 atoms): 473 to 1,105 s each on 16 vCPUs (AMD EPYC, Intel Xeon)."]}